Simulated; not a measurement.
{"formula": "Hf2Nb4C3P3", "space_group": "C2/c", "property": "Bader charges", "method": {"name": "r²SCAN, with Bader's analysis of the density", "program": "our DFT code", "known_error": "In our tests on over 100 crystals, our DFT code's and VASP's mean charges of an element differed by 0.01 e in the median, and by about 0.3 e at most, in perchlorates, where our DFT code's match a calculation with all the electrons."}, "notes": ["A Bader charge is not an oxidation state: in a salt it's usually smaller, and in an alloy it also counts how the atoms share the space.", "Our own script averages the atoms' charges, and gives any maximum of the density on a bond between two like atoms of a non-metal or metalloid to those atoms.", "Electrons between the atoms, as in an electride, count as an atom's unless the density has a maximum there.", "The values leave out spin–orbit coupling."], "structure": {"cell": {"a": 9.993, "b": 5.778, "c": 12.169, "beta": 105.87}, "sites": [["Hf", "8f", 0.048, 0.0829, 0.8949], ["Nb", "8f", 0.1162, 0.4164, 0.0989], ["Nb", "8f", 0.2173, 0.4167, 0.4011], ["C", "4c", 0.25, 0.25, 0], ["C", "8f", 0.0829, 0.2486, 0.5], ["P", "4e", 0, 0.5749, 0.25], ["P", "8f", 0.1711, 0.088, 0.25]], "relaxed_in": "r²SCAN", "starting_structure": "a calculated one from the Open Quantum Materials Database"}, "values": {"mean_charges_e": {"Hf": 1.86, "Nb": 1.56, "C": -1.95, "P": -1.37}, "mean_basin_volumes_Å3": {"Hf": 11.7, "Nb": 12.4, "C": 12.6, "P": 19.4}}, "ground_state": {"method": "r²SCAN", "program": "our DFT code", "energy_above_hull_meV_per_atom": 18, "magnetic_order": "none"}, "run_times": {"this_property": ["Our DFT code, r²SCAN single point with Bader charges (24 atoms, 288 k-points): 63 s on 16 vCPUs (Intel Xeon)."]}}